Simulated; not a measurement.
{"compound": "C12H28GeN2S3", "formula": "C12H28GeN2S3", "g_per_mol": 369.2, "smiles": "CN(C)CC(C)(C)[S][Ge]1([S-])[S]C(C)(C)C[N+]1(C)C", "crystal": "The start is a measured structure (at 296 K, Kim et al., 2017, doi:10.1021/acs.inorgchem.6b02697; COD 4345597). As it's used here, it's in P2_1/c and is made of molecules, with 4 C12H28GeN2S3 in a primitive cell.", "method": "Plane-wave PAW DFT in VASP 6.6.1, at 520 eV, without spin–orbit coupling. rev-vdW-DF2 relaxed the crystal, with its cell and in its starting symmetry unless a mode at Γ proved clearly unstable, and the free molecule. r²SCAN-D4, r²SCAN+rVV10 and, in all but the dearest crystals, PBE0-D4 are single points on those structures. The compound is taken to stay this crystal and to evaporate whole: melting, other crystal forms, the loss of a ligand and decomposition weren't calculated, so a value doesn't show that it can be sublimed. Each molecule is in a cube that keeps it over 9 Å from its images, with a dipole correction. The crystal's k-mesh is 2×2×1 for its energies, in a primitive cell of 7.8×12.0×19.0 Å, and repeats over at least 10.5 Å for its relaxation. PBE0's exact exchange is cut off at 7 Å in both phases. No larger or smaller molecule was tried in the vapour. Its vibrations weren't calculated, so it has no vapour pressure, and the crystal's stability is untested.", "known_errors": ["In a check against measurements, rev-vdW-DF2 met our marks for enthalpies and temperatures, but missed our mark for changes between like compounds. They're mostly halides, carbonyls, cyclopentadienyls and β-diketonates, with no amide or alkoxide. Some vibrations, single points and gases' shapes were redone after its first scores.", "On 69 measured crystals the enthalpy's mean error was 13% in rev-vdW-DF2, 13% in r²SCAN-D4, 19% in r²SCAN+rVV10 and 11% in PBE0-D4, with biases of +8%, +3%, +17% and +3%. Part of that is the measurements', as two of one compound differ by 13% on average, in the 39 that have several. In rev-vdW-DF2 the change between 92 like pairs was off by 14 kJ/mol (81% of its mean size), with the right sign in 40 of the 53 changes of 10 kJ/mol or more.", "On 29, the kelvins at which a measured pressure is reached were off by 8%, 12%, 8% and 12%, in that order of methods, and the pressures by a mean 1.0, 1.6, 1.0 and 1.7 powers of ten. For the 16 metal-organics, hypothetical packings included, log10 of the calculated pressure over the measured one averaged +1.2, +1.9, +0.1 and +2.4, and 9 M(acac)3's entropies of sublimation were 12 to 20% too high, which r²SCAN+rVV10's high enthalpies offset.", "Hypothetical packings were off by 24% in 25 enthalpies and 15% in 6 temperatures, in rev-vdW-DF2. The worst temperature, ZrBr4's, was off by -44%.", "A second DFT program, our DFT code, repeated 44 early crystals' static energies on the same structures. It differed by a mean 1.5% in r²SCAN+rVV10, but was always lower in rev-vdW-DF2: by 4 to 7% for compounds with carbon, and by up to 18% for halides.", "In small crystals, 680 eV (six tested) or finer grids (five) moved the static energies by 0.6% at most. Another 3 Å on the least vacuum and the mesh's least repeat (eleven) moved them by up to 0.3%, or 2% in SbI3. A larger cell for the vibrations moved six crystals' entropies by up to 1.6%, and their lowest optical modes by up to 7%, but in 39 whose first cell had forces of over 0.04 eV/Å it moved the entropy by up to 6%, and in 17 of those a low mode by 10 to 58%. ", "For a random 30 early molecules of over 35 atoms, a longer search of the gas's shapes, from another seed, gained at most 0.6 kJ/mol (0.3% of the static energy). "], "spin": {"net_unpaired_electrons": "0", "about": "No other spin of the crystal's own molecule was calculated."}, "sublimation": [{"change": "C12H28GeN2S3, crystal → C12H28GeN2S3, gas", "static_energy_kJ_per_mol": {"rev-vdW-DF2": 139.2, "r²SCAN-D4": 124.6, "r²SCAN+rVV10": 142.7, "PBE0-D4": 119.8, "range": "22.9 kJ/mol, 17% of their mean size"}, "enthalpy_at_298_K_kJ_per_mol_guessed_as_2RT_less": {"rev-vdW-DF2": 134.3, "r²SCAN-D4": 119.6, "r²SCAN+rVV10": 137.8, "PBE0-D4": 114.8, "range": "23.0 kJ/mol, 18% of their mean size"}}], "parts_of_the_first_static_energy_kJ_per_mol": {"parting_the_rigid_molecules_in_rev-vdW-DF2": 146.9, "their_relaxing_in_the_gas_in_rev-vdW-DF2": -7.7, "the_D4_term_of_r²SCAN-D4": 75.2, "the_D4_term_of_PBE0-D4": 118.7}, "in_rev-vdW-DF2": {"mean_bonds_Å": {"measured": {"Ge–S": 2.196, "Ge–N": 2.205}, "relaxed_crystal": {"Ge–S": 2.231, "Ge–N": 2.221}, "gas": {"Ge–S": 2.219, "Ge–N": 2.306}}, "crystal": {"density_g_per_cm3": 1.451, "short_contacts_between_molecules_Å": {"S···H": 2.7, "C···H": 2.77, "H···H": 2.2}, "space_group": "P2_1/c", "hall_symbol": "-P 2ybc", "cell_Å_and_degrees": [7.788, 18.998, 12.14, 90.0, 109.827, 90.0], "fractional_sites": "Ge 0.2119 0.8854 0.7905; S 0.0513 0.8431 0.6243; S 0.1093 0.9820 0.8611; S 0.4926 0.8411 0.8917; N 0.3686 0.9728 0.7271; N 0.1241 0.8177 0.9108; C 0.4487 0.9448 0.6422; C 0.5104 0.0090 0.8230; C 0.8982 0.0493 0.6583; C 0.1598 0.1164 0.7956; C 0.5318 0.7452 0.0695; C 0.4839 0.6955 0.8719; C 0.2121 0.0185 0.6661; C 0.0968 0.0442 0.7402; C 0.4268 0.7548 0.9383; C 0.1790 0.8475 0.0304; C 0.9241 0.8071 0.8663; C 0.2175 0.7503 0.9064; H 0.4918 0.9884 0.5968; H 0.3459 0.9122 0.5781; H 0.5687 0.9125 0.6885; H 0.5540 0.0576 0.7895; H 0.4578 0.0223 0.8937; H 0.6297 0.9744 0.8585; H 0.8900 0.0857 0.5856; H 0.8109 0.0697 0.7060; H 0.8469 0.9972 0.6219; H 0.1548 0.1546 0.7260; H 0.2987 0.1154 0.8595; H 0.0688 0.1357 0.8414; H 0.4868 0.6965 0.1009; H 0.5113 0.7887 0.1229; H 0.6793 0.7406 0.0849; H 0.4449 0.6441 0.8990; H 0.6329 0.6952 0.8925; H 0.4171 0.7015 0.7767; H 0.2595 0.0652 0.6293; H 0.1245 0.9869 0.5925; H 0.1642 0.8068 0.0919; H 0.0904 0.8926 0.0301; H 0.3208 0.8657 0.0565; H 0.8847 0.7704 0.9242; H 0.8829 0.7866 0.7765; H 0.8570 0.8581 0.8653; H 0.1569 0.7320 0.8151; H 0.1855 0.7119 0.9654"}, "gas": {"C12H28GeN2S3": {"search": "The learned potential OrbMol-v2 relaxed 32 shaken starts, with any groups turned, and no other isomer tried. DFT relaxed the shape that it has in the crystal's start, and the potential's lowest. They ended within 0.3 kJ/mol.", "dipole_D": 3.11, "structure_Å": "Ge -0.199 -0.193 -0.042; S -1.698 -1.643 -0.359; S 1.389 0.287 -1.596; S -0.046 1.012 1.880; N 1.475 -1.576 0.733; N -1.369 1.678 -0.711; C 0.931 -2.513 1.735; C 2.625 -0.843 1.292; C 1.524 -2.102 -2.984; C 3.634 -1.233 -1.947; C -1.583 3.216 2.380; C -2.675 0.988 2.741; C 1.796 -2.297 -0.514; C 2.122 -1.413 -1.750; C -1.733 1.790 1.832; C -0.523 2.877 -0.848; C -2.076 1.405 -1.977; C -2.335 1.775 0.400; H 1.686 -3.275 2.003; H 0.033 -2.990 1.320; H 0.648 -1.945 2.632; H 3.478 -1.529 1.454; H 2.918 -0.037 0.609; H 2.333 -0.404 2.256; H 1.937 -3.122 -3.085; H 1.769 -1.541 -3.898; H 0.430 -2.173 -2.893; H 4.103 -2.215 -2.131; H 4.119 -0.775 -1.075; H 3.833 -0.594 -2.821; H -2.577 3.691 2.453; H -0.945 3.845 1.745; H -1.144 3.195 3.389; H -2.735 -0.057 2.406; H -3.689 1.428 2.716; H -2.319 1.009 3.782; H 2.648 -2.985 -0.335; H 0.903 -2.898 -0.739; H 0.109 2.766 -1.740; H 0.123 2.978 0.033; H -1.150 3.782 -0.962; H -2.756 2.240 -2.229; H -2.639 0.468 -1.870; H -1.333 1.282 -2.776; H -2.980 0.889 0.301; H -2.962 2.682 0.269"}}}, "run_times": ["r²SCAN single point on a molecule, to choose its spin, in VASP (46 atoms): 70 s on 16 vCPUs (Intel Xeon).", "rev-vdW-DF2 relaxation of a crystal and its cell in VASP (184 atoms): 1,170 s on 16 vCPUs (AMD EPYC).", "single points on a crystal, up to r²SCAN+rVV10, in VASP (184 atoms): 1,467 s on 16 vCPUs (Intel Xeon).", "single points on a crystal, up to PBE0, in VASP (184 atoms): 4,098 s on 32 vCPUs (Intel Xeon).", "rev-vdW-DF2 single point on a molecule in its crystal's shape, in VASP (46 atoms): 146 s on 16 vCPUs (AMD EPYC).", "a search of a molecule's shapes, with the learned potential OrbMol-v2 (46 atoms): 166 s on 8 vCPUs (AMD EPYC).", "rev-vdW-DF2 relaxation of a molecule in VASP, 2 runs (46 atoms): 330 to 405 s each on 16 vCPUs (AMD EPYC).", "single points on a molecule, up to r²SCAN+rVV10, in VASP (46 atoms): 514 s on 16 vCPUs (AMD EPYC).", "single points on a molecule, up to PBE0, in VASP (46 atoms): 300 s on 16 vCPUs (Intel Xeon)."]}